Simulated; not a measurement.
{"formula": "Sc3Ga3Si", "space_group": "Imm2", "property": "plasma frequency and Fermi velocity", "method": {"name": "r²SCAN", "program": "The DFT code and BoltzTraP2 26.3.1", "known_error": "In our tests on 28 metals, its plasma frequencies missed the measured ones by 13% in the median and were mostly too high, most of all in the magnets Fe and FeSn, at 1.7 and 2.6 times the measured."}, "notes": ["BoltzTraP2 interpolated the bands from 282 irreducible k-points. The sums over the Fermi surface are at 300 K, without spin–orbit coupling. The plasma frequency is Drude's, unscreened. All electrons are taken to have one mean free path λ, which isn't calculated. Correlations that make electrons heavier are left out.", "These are the figures of the magnetic order that is given, and can change much with that order."], "caution": "The crystal's structure or ground state is in some doubt; see the notes after the results.", "values": {"plasma_frequency_eV": 3.28, "rms_fermi_velocity_1e5_m_per_s": 3.79, "resistivity_times_mean_free_path_1e-16_ohm_m2": 18.5, "lowest_plasma_frequency_eV": 2.94, "highest_plasma_frequency_eV": 3.76, "resistivity_times_mean_free_path_along_best_axis_1e-16_ohm_m2": 14.3, "resistivity_times_mean_free_path_along_worst_axis_1e-16_ohm_m2": 22.5, "spin_polarisation_of_current_percent": 18}, "structure": {"cell": {"a": 3.913, "b": 3.91, "c": 17.302}, "sites": [["Sc", "2a", 0, 0, 0], ["Sc", "2a", 0, 0, 0.3716], ["Sc", "2b", 0, 0.5, 0.1806], ["Ga", "2a", 0, 0, 0.535], ["Ga", "2a", 0, 0, 0.8351], ["Ga", "2b", 0, 0.5, 0.7517], ["Si", "2b", 0, 0.5, 0.6172]], "relaxed_in": "r²SCAN", "starting_structure": "a calculated one from the Alexandria database"}, "ground_state": {"method": "r²SCAN", "program": "dft", "energy_above_hull_meV_per_atom": 70, "magnetic_order": "ferromagnetic", "kind_of_order_is_decided_in_this_method": false}, "notes_on_the_results": {"notes": ["The plasma frequency is 3.76 eV along b, 3.10 along a and 2.94 along c, with a root mean square of 3.28.", "The resistivity times λ is 14.3 × 10⁻¹⁶ Ω m² along b, 20.9 along a and 22.5 along c, with a harmonic mean of 18.5.", "The mean plasma frequency is 2.52 eV for the majority spin and 2.10 eV for the minority spin, which add in squares. In these sums the two spins have 0.28 and 0.26 states per eV and atom, with root-mean-square velocities of 4.04 and 3.51 × 10⁵ m/s. With one relaxation time, the current's spin polarisation is 18%, in favour of the majority spin.", "The remaining notes are on the crystal's structure and ground state.", "The magnetic order is undecided, since the lowest states are too close to rank with confidence. DFT often gives a metal weak moments that the real one lacks, so this one's may not be real."]}, "run_times": {"this_property": ["r²SCAN single point with band energies, 3 runs (7 atoms, 675 k-points, spin-polarised): from 12 s (bands at 110 k-points) to 47 s (bands at 320 k-points) on 16 vCPUs (AMD EPYC), summing to 80 s.", "BoltzTraP2, band interpolation and Boltzmann transport, 2 runs (7 atoms, 10 bands): 7 s (110 irreducible k-points) and 8 s (282 irreducible k-points) on 4 vCPUs (Intel Xeon).", "Together these used 22 vCPU-minutes."]}}